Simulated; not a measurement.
{"formula": "TlAuUTe3", "space_group": "P2_1/m", "property": "band gap", "method": {"name": "HSE06, without phonons or spin–orbit coupling", "program": "dft", "known_error": "We have no test on such magnets, and in our tests on four magnetic dioxides of actinides HSE06 missed the measured gap by 0.3 eV on average."}, "notes": ["The least direct gap is taken within one spin.", "Spin–orbit coupling, which is left out, may narrow or close this gap.", "In our tests on 202 insulators with thallium, it took 0.15 eV off the gap in the median, and up to 1.0.", "HSE06 with spin–orbit coupling isn't set up here for magnets.", "Coordinates of k are in the reciprocal axes of the conventional cell.", "The remaining notes are on the crystal's structure and ground state.", "A partly filled 5f shell has several states in r²SCAN, and a calculation can end in one that is up to 0.1 eV per atom above the lowest, with another gap and another ranking of the magnetic orders. In our tests, r²SCAN's volumes for metals with moments on uranium ran from 4% too small to 7% too large.", "DFT can miss strong correlation in the 5f bands of uranium, so the real states at the Fermi level may be quite different.", "r²SCAN+rVV10 can give a metal moments that are too large, or that the real one lacks, and can choose the wrong order."], "caution": "The crystal's structure or ground state is in some doubt; see the notes after the results.", "structure": {"cell": {"a": 9.414, "b": 4.338, "c": 10.043, "beta": 108.17}, "sites": [["Tl", "2e", 0.1994, 0.25, 0.237], ["Au", "2e", 0.0899, 0.25, 0.5884], ["U", "2e", 0.6853, 0.25, 0.1661], ["Te", "2e", 0.0995, 0.25, 0.8702], ["Te", "2e", 0.552, 0.25, 0.84], ["Te", "2e", 0.7599, 0.25, 0.4812]], "relaxed_in": "r²SCAN+rVV10", "starting_structure": "a calculated one from the Alexandria database"}, "values": {"band_gap_eV": 0.42, "gap_type": "indirect, but nearly direct", "valence_top_at": "zone-boundary point k = (0, 0, 0.5)", "conduction_bottom_at": "Γ", "least_direct_gap_eV": 0.43, "least_direct_gap_at": "Γ", "band_gap_with_spin_orbit_eV": null}, "ground_state": {"method": "r²SCAN+rVV10", "program": "dft", "energy_above_hull_meV_per_atom": 21, "band_gap_eV": 0.0, "band_gap_with_spin_orbit_eV": 0.0, "magnetic_order": "ferromagnetic", "kind_of_order_is_decided_in_this_method": false}, "notes_on_the_results": {"notes": ["Both edges belong to the majority spin.", "The remaining notes are on the crystal's structure and ground state.", "The ground state's moments on uranium are the spins alone, without the orbital moments that spin–orbit coupling brings. The real moments on uranium, and their order, may be quite different, and in many such metals they vanish.", "The magnetic order is undecided, since the lowest states are too close to rank with confidence."]}, "run_times": {"this_property": ["HSE06 single point with band energies, 3 runs (12 atoms, 48 k-points, spin-polarised): from 7.3 min (bands at 5 k-points) to 20 min (bands at 10 k-points) on 32 vCPUs (Intel Xeon), summing to 35 min.", "PBEsol+U single point, 2 runs (12 atoms, 8 k-points, spin-polarised): 23 s to 4.7 min each on 4 vCPUs (Intel Xeon).", "PBEsol+U search for the lowest filling of the orbitals (12 atoms, 8 k-points, spin-polarised, light settings): 59 s on 4 vCPUs (Intel Xeon).", "Together these used 19 vCPU-hours."]}}